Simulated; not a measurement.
{"formula": "C24H18N10O10", "space_group": "P-1", "property": "refractive index and optical absorption", "method": {"name": "r²SCAN+rVV10 by independent particles, moved to HSE06's gap, without excitons, local fields, phonons or spin–orbit coupling", "program": "dft", "known_error": "In our tests on three crystals of molecules or rare-gas atoms the refractive index was 6 to 9% too high, partly because their relaxed cells are denser than the measured ones."}, "notes": ["Local fields, which are strong in a molecule or a molecular ion, would lower the index most along its bonds, and can halve the birefringence, though they hardly changed a carbonate's.", "The onsets rest on HSE06's gap, which is too narrow in such crystals, and leave out excitons, which lower a real edge and so take back much of that error, or reverse it. In our two tests, that gap lay 0.3 and 0.4 eV above the measured edge of absorption.", "Coordinates of k are in the reciprocal axes of the conventional cell."], "caution": "Some of these results are doubtful; see the notes after them.", "structure": {"cell": {"a": 6.463, "b": 7.709, "c": 12.743, "alpha": 103.37, "beta": 98.48, "gamma": 97.39}, "sites": [["C", "2i", -0.0033, 0.0015, 0.2988], ["C", "2i", 0.0141, 0.5528, 0.744], ["C", "2i", 0.0605, 0.0507, 0.8141], ["C", "2i", 0.0523, 0.8455, 0.119], ["C", "2i", 0.0917, 0.4912, 0.3639], ["C", "2i", 0.1761, 0.9438, 0.3433], ["C", "2i", 0.2335, 0.7923, 0.1664], ["C", "2i", 0.263, 0.3243, 0.1923], ["C", "2i", 0.2968, 0.8418, 0.2802], ["C", "2i", 0.2956, 0.4508, 0.3844], ["C", "2i", 0.3611, 0.6776, 0.0989], ["C", "2i", 0.3822, 0.3636, 0.297], ["H", "2i", -0.0026, 0.8104, 0.0312], ["H", "2i", 0.02, 0.5596, 0.4299], ["H", "2i", 0.0955, 0.9189, 0.6508], ["H", "2i", 0.1715, 0.5196, 0.7633], ["H", "2i", 0.1359, 0.6259, 0.9559], ["H", "2i", 0.3257, 0.2563, 0.1225], ["H", "2i", 0.3532, 0.5142, 0.9468], ["H", "2i", 0.4382, 0.8015, 0.3177], ["H", "2i", 0.4628, 0.6741, 0.6887], ["O", "2i", 0.1936, 0.1328, 0.5144], ["O", "2i", 0.2758, 0.0177, 0.9662], ["O", "2i", 0.3217, 0.8841, 0.5046], ["O", "2i", 0.3548, 0.911, 0.8072], ["O", "2i", 0.4631, 0.345, 0.8572], ["N", "2i", 0.0685, 0.3656, 0.1711], ["N", "2i", 0.2357, 0.9907, 0.4628], ["N", "2i", 0.2449, 0.9896, 0.8664], ["N", "2i", 0.2747, 0.6001, 0.9943], ["N", "2i", 0.4018, 0.4978, 0.4949]], "relaxed_in": "r²SCAN+rVV10", "starting_structure": "a measured one from the Crystallography Open Database"}, "values": {"refractive_index_at_long_wavelengths": 1.83, "electronic_permittivity": 3.36, "refractive_index_at_589_nm": 1.9, "refractive_index_at_589_nm_by_polarisation": {"at 36° from b": 1.53, "at 40° from a": 1.99, "at 36° from c": 2.12}, "birefringence_at_long_wavelengths": 0.509, "birefringence_at_589_nm": 0.585, "abbe_number": 16, "onset_of_direct_absorption_at_1_per_μm_eV": 3.24, "onset_above_band_gap_eV": 0.05, "onset_of_direct_absorption_at_10_per_μm_eV": 4.07, "direct_absorption_at_589_nm_per_μm": 0, "efficiency_of_an_ideal_solar_cell_0.5_μm_thick_by_direct_absorption_percent": 1.5}, "ground_state": {"method": "r²SCAN+rVV10", "program": "dft", "energy_above_hull_meV_per_atom": 435, "magnetic_order": "none"}, "notes_on_the_results": {"notes": ["Every transition is moved up by 1.24 eV, which makes the least direct gap 3.20 eV, as in HSE06. That is also its band gap, to within 0.02 eV.", "The transition across r²SCAN+rVV10's least direct gap, at the zone-boundary point k = (0, 0.5, −0.5), is forbidden or nearly so: its Kane energy 2|p|²/m is under 0.01 eV. The first transition at that point whose mean Kane energy is 1 eV or more lies 1.39 eV higher.", "Some polarisation reaches 1 per μm at 3.21 eV, but from 3.54 to 3.82 eV none does, and only at 3.98 eV do they all. The first polarisation lies at 26° from b and the last at 24° from b, 43° apart. In between, the strongest absorption falls back to 0.32 per μm, at 3.79 eV.", "Up to 10 eV, the mean ε₂, smoothed by 0.1 eV, has 5 peaks, of which the lowest in energy and the most prominent are 4.3 at 4.4 eV, 4.0 at 6.6 eV, 1.9 at 7.6 eV and 1.6 at 8.3 eV.", "Sunlight (AM1.5G) offers 1.1 mA/cm² above the band gap of 3.18 eV, of which a film 500 nm thick on a mirror, with no reflection at its front, absorbs 0.6. With only the radiative loss of a perfect absorber with that gap, a film's efficiency would be 1.5%.", "A weaker band lies below the main absorption, and the onset at 1 per μm may be either's.", "The remaining notes are on the crystal's structure and ground state.", "Its volume ends 8% smaller than in the measured structure from which it began. The calculation leaves out thermal and zero-point expansion.", "In our tests on crystals of molecules, so narrow a gap in r²SCAN+rVV10 was typically 25 to 40% narrower than HSE06's, which may itself be too narrow."]}, "run_times": {"this_property": ["HSE06 single point with band energies (62 atoms, 18 k-points, bands at 6 k-points): 1.8 min on 32 vCPUs (Intel Xeon).", "r²SCAN+rVV10 single point with independent-particle optics (62 atoms, 36 k-points, 18-point k-mesh for the optics, 260 bands, k·p interpolation between the k-points): 59 s on 16 vCPUs (Intel Xeon).", "r²SCAN+rVV10 single point with independent-particle optics (62 atoms, 36 k-points, 1 k-point for the optics, 80 empty bands): 57 s on 16 vCPUs (Intel Xeon).", "Together these used 87 vCPU-minutes."]}}